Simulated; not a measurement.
{"material": "a (110) superlattice of perovskite SrTiO₃ and CaTiO₃, with 1 and 1 planes of cations in turn, stress-free", "wanted": "its permittivity, soft modes and gap, as a capacitor's dielectric", "series": ["a (110) superlattice of perovskite SrTiO₃ and another oxide, with 1 and 1 planes of cations in turn, stress-free: that oxide changes", "a (hkl) superlattice of perovskite SrTiO₃ and CaTiO₃, with 1 and 1 planes of cations in turn, stress-free: the layers' plane changes", "a (110) superlattice of perovskite SrTiO₃ and CaTiO₃, stress-free: the number of planes of each changes"], "method": "Plane-wave PAW DFT in VASP 6.6.1 (a patched build, r10), at 0 K and without spin, in a neutral periodic cell, Sr₄Ca₄Ti₈O₂₄. It has a cutoff of 600 eV, mostly the GW potentials, a correction for Pulay stress, and 8 k-points, moved a quarter of a step off Γ. The learned potential PET-MAD searched for distortions from 34 shaken starts, and PBEsol relaxed its lowest minimum. Each functional relaxed the atoms and the lattice itself, and went on downhill wherever a vibration at Γ was unstable, alone or with a strain, whose stiffness was taken from the learned potential. So only distortions with this cell's period were tried. Force constants are by central differences: along all 117 directions in PBEsol, and along the soft and polar ones (15 in r²SCAN+rVV10 and 15 in the LDA) in the others, with PBEsol's between the rest. Optical permittivities and Born charges are by perturbation theory, which VASP doesn't have for meta-GGAs. So each permittivity that is labelled r²SCAN+rVV10 has that functional's structure and forces, but PBEsol's optical part and Born charges on that structure. For fields of 1 MV/cm, the atoms are relaxed at fixed strain under the field's forces on their zero-field Born charges, with the symmetry that the field leaves. Gaps are on a finer mesh through Γ. A hybrid's is for the r²SCAN+rVV10 structure, as PBEsol's gap there plus the hybrid's change from it on a coarse mesh. The dielectric-dependent hybrid is PBE0 with its share of exact exchange set to 1 over PBEsol's mean optical permittivity there.", "definitions": "Permittivities are relative and at fixed strain, for one domain with classical ions at 0 K, and have no part from moving walls, hopping defects or carriers. a, b and c are the conventional axes of the ideal perovskite structure, as this cell deforms them. Where it shears them, values along a, b and c are along the three perpendicular directions that lie nearest to them. A mean is a third of the trace. A numerical range is for every force constant being 0.1 eV/Å² stiffer or softer, and a permittivity is given as over a value where a direction that carries a dipole is too flat to resolve. The permittivity between two fields is the change in electric displacement over the change in field, each applied to the relaxed cell. An axis's soft mode is the lowest transverse vibration that gives at least a tenth of the ions' permittivity along it, or else the one that gives most. Where several give about a tenth, a slight change in the forces can change which that is. A negative frequency is an imaginary one. A polar distortion is one that allows a polarisation which the ions on their ideal sites wouldn't, and may be only a dopant's off-centring. Shifts are from the nearest ideal sites, less the anions' mean shift. Their polarisation has no part from the electrons, and includes that of the atoms that move around a dopant or vacancy, which isn't ferroelectricity. Space groups hold within 0.012 Å, and coordinations are Hoppe's effective ones. A cell's framework is the bonds of the cations on Ti's sites, up to 1.3 times each one's mean length. The cell counts as its phase while it keeps most of the ideal framework's bonds, gains few others, and keeps roughly its shape, so it may be tilted, distorted, or rebuilt around a dopant.", "known_errors": ["Against measurements, where the first method is judged by marks that were set beforehand. In these checks alone, a cell with any polar distortion counts as having a 1/ε of 0, since none of the measured crystals is ferroelectric.", "1/ε of titanates and KTaO₃ at room temperature, in r²SCAN+rVV10, PBEsol and the LDA: 5 values are off by a mean 46%, 61% and 32%, or with signs −43%, −61% and −12% (mark 20%). That misses. Scored again afterwards, with each polar cell's own permittivity: 5 values are off by a mean 36%, 42% and 32%, or with signs −33%, −41% and −12%.", "1/ε of rutile, titanates and BaZrO₃ under 50 K, in r²SCAN+rVV10, PBEsol and the LDA: 6 values are off by a mean 32%, 49% and 31%, or with signs −27%, −49% and −2.7% (mark 20%). That misses.", "1/ε between undoped oxides or their axes, in r²SCAN+rVV10, PBEsol and the LDA: 20 changes are off by 23%, 24% and 26% of their mean size (mark 50%); the sign is right in 20, 20 and 20 of 20 (mark 80%). That passes. Scored again afterwards, with each polar cell's own permittivity: 20 changes are off by 24%, 26% and 26% of their mean size; the sign is right in 20, 19 and 20 of 20.", "Whether a crystal, alloy or strained film is ferroelectric when cold, in r²SCAN+rVV10, PBEsol and the LDA: it's right in 17, 15 and 17 of 19 (mark 80%). That passes.", "SrTiO₃'s permittivity between ±1 MV/cm at room temperature, from a fit that is probably extrapolated, and which of two directions in rutile a field lowers more, in r²SCAN+rVV10, PBEsol and the LDA: 1 value is off by 39%, 54% and 17%, or with signs 39%, 54% and 17% (mark 30%); the sign is right in 1, 1 and 1 of 1 (mark 100%). That misses.", "Undoped oxides' soft modes at room temperature, in r²SCAN+rVV10, PBEsol and the LDA: 11 values are off by a mean 17%, 27% and 15%, or with signs −14%, −27% and −9% (mark 15%). That misses.", "Undoped oxides' lattice constants at room temperature, in r²SCAN+rVV10, PBEsol and the LDA: 12 values are off by a mean 0.2%, 0.3% and 1.2%, or with signs −0.2%, −0.3% and −1.2% (mark 0.5%). That passes.", "Undoped oxides' optical permittivity, which for the first method is PBEsol's on its structure, in r²SCAN+rVV10, PBEsol and the LDA: 7 values are off by a mean 15%, 16% and 15%, or with signs 15%, 16% and 15% (mark 10%). That misses.", "Undoped oxides' gaps, mostly optical ones, in HSE06, the dielectric-dependent hybrid, r²SCAN+rVV10, PBEsol and the LDA: 18 values are off by a mean 8%, 6%, 29%, 42% and 40%, or with signs −2.6%, 3.0%, −29%, −42% and −40% (mark 10%); 11 changes are off by 38%, 20%, 38%, 48% and 43% of their mean size (mark 50%); the sign is right in 10, 11, 10, 9 and 10 of 11 (mark 80%). That passes.", "No superlattice has a check against measurements.", "Undoped SrTiO₃ is slightly ferroelectric here in r²SCAN+rVV10 and PBEsol, but not in the LDA, so a change that undoes this can raise its permittivity. The real crystal isn't polar even when cold, because of its ions' quantum motion, which is left out here.", "A ferroelectric cell's permittivity is that of one frozen domain. So a dopant or strain that makes it more polar can lower it here, and yet raise it at room temperature, by bringing the Curie point nearer. No such permittivity has a check against measurements.", "A finer k-mesh moved a soft mode's force constant by up to 0.1 eV/Å² in rutile, anatase and SrTiO₃, which is about 3% of a permittivity of 100, and 30% of one of 1,000. Equivalent axes can differ by as much. Four cases were repeated whole on finer meshes, which moved their gaps by under 1%.", "In the first 63 repeats in Quantum ESPRESSO, with other potentials, PBEsol's 1/ε differed by a median 3%. Soft crystals differed more: KTaO₃'s permittivity was about 330 here and 2,500 there, and BaO's 109 and 75.", "The learned potential slightly favours polar forms. Of the first 135 cells that were searched again from another seed, two ended lower, by 1 and 4 meV per formula unit. "], "doubts": ["Some of these results are doubtful; see the notes after them."], "static_permittivity_normal_to_the_layers": {"r²SCAN+rVV10": 151, "PBEsol": 163, "LDA": 123}, "static_permittivity_along_a_b_c": {"r²SCAN+rVV10": [151, 151, 42.3], "PBEsol": [163, 163, 39.5], "LDA": [123, 123, 45.8]}, "mean_static_permittivity": {"r²SCAN+rVV10": 115, "PBEsol": 122, "LDA": 97.6}, "optical_permittivity_along_a_b_c": {"PBEsol on the r²SCAN+rVV10 structure": [6.09, 6.09, 5.61], "PBEsol": [6.05, 6.05, 5.56], "LDA": [6.15, 6.15, 5.77]}, "normal to the layers": {"static_permittivity's_numerical_range": {"r²SCAN+rVV10": [142, 161], "PBEsol": [152, 176], "LDA": [117, 131]}, "permittivity_between_fields_of_±1_MV_per_cm": {"r²SCAN+rVV10": 135, "PBEsol": 141, "LDA": 117}, "polarisation_gained_in_each_field_uC_per_cm2": {"r²SCAN+rVV10": [11.82, 11.82], "PBEsol": [12.41, 12.41], "LDA": [10.26, 10.26]}, "energy_stored_in_each_field_J_per_cm3": {"r²SCAN+rVV10": [5.53, 5.53], "PBEsol": [5.69, 5.69], "LDA": [4.95, 4.95]}}, "soft_mode_along_a_b_c_per_cm": {"r²SCAN+rVV10": [101, 101, 95], "PBEsol": [93, 93, 99], "LDA": [106, 106, 101]}, "its_share_of_the_ions'_permittivity": {"r²SCAN+rVV10": [0.42, 0.42, 0.35], "PBEsol": [0.2, 0.2, 0.34], "LDA": [0.41, 0.41, 0.36]}, "the_cell's_lowest_and_highest_optical_vibration_per_cm": {"PBEsol": [93, 805]}, "gap_eV": {"r²SCAN+rVV10": 2.61, "PBEsol": 2.25, "LDA": 2.26, "HSE06": 3.77, "dielectric-dependent hybrid": 3.76}, "dielectric-dependent_hybrid's_share_of_exact_exchange": 0.169, "space_group": {"r²SCAN+rVV10": "P4_2mc, with a polar distortion", "PBEsol": "P4_2mc, with a polar distortion", "LDA": "P4_2mc, with a polar distortion"}, "a_b_c_A": {"r²SCAN+rVV10": [3.845, 3.845, 3.901], "PBEsol": [3.836, 3.836, 3.906], "LDA": [3.804, 3.804, 3.851]}, "angles_deg": {"r²SCAN+rVV10": [90.0, 90.0, 90.0], "PBEsol": [90.0, 90.0, 90.0], "LDA": [90.0, 90.0, 90.0]}, "volume_per_formula_unit_A3": {"r²SCAN+rVV10": 57.69, "PBEsol": 57.47, "LDA": 55.72}, "mean_polar_shift_of_Ti_along_a_b_c_A": {"r²SCAN+rVV10": [0.0, 0.0, 0.143], "PBEsol": [0.0, 0.0, 0.152], "LDA": [0.0, 0.0, 0.127]}, "polarisation_of_the_ions'_shifts_by_formal_charges_uC_per_cm2": {"r²SCAN+rVV10": 25.2, "PBEsol": 27.1, "LDA": 23.8}, "mean_angle_at_the_anions_that_join_octahedra_deg": {"r²SCAN+rVV10": 159.6, "PBEsol": 158.7, "LDA": 158.5}, "what_explains_them_in_r²SCAN+rVV10": {"by_element": {"Sr": {"mean_bond_A": 2.665, "shortest_bond_A": 2.477, "coordination": 10.3, "largest_shift_A": 0.18, "mean_PBEsol_born_charge_along_a_b_c_e": [2.5, 2.5, 2.57]}, "Ca": {"mean_bond_A": 2.486, "shortest_bond_A": 2.351, "coordination": 7.6, "largest_shift_A": 0.45, "mean_PBEsol_born_charge_along_a_b_c_e": [2.51, 2.51, 2.57]}, "Ti": {"mean_bond_A": 1.942, "shortest_bond_A": 1.839, "coordination": 5.6, "largest_shift_A": 0.15, "mean_PBEsol_born_charge_along_a_b_c_e": [6.82, 6.82, 5.92]}, "O": {"largest_shift_A": 0.37, "mean_PBEsol_born_charge_along_a_b_c_e": [-3.11, -3.11, -2.83]}}, "framework's_bonds": {"ideal": 48, "lost": 0, "new": 0}, "valence_edge": {"over_the_mean_potential_at_the_oxygen_cores_eV": 122.04, "elements'_shares": {"O": 0.96}}, "conduction_edge": {"over_the_mean_potential_at_the_oxygen_cores_eV": 124.65, "elements'_shares": {"Ti": 0.94}}}, "changes": {"from": "perovskite SrTiO₃, stress-free", "1000 over the mean static permittivity": {"r²SCAN+rVV10": 7.2, "PBEsol": 5.1, "LDA": 8.7, "methods_agree_on_the_sign": "yes"}, "the gap, in eV": {"r²SCAN+rVV10": 0.23, "PBEsol": 0.13, "LDA": 0.28, "HSE06": 0.28, "dielectric-dependent hybrid": 0.34, "methods_agree_on_the_sign": "yes"}}, "r²SCAN+rVV10_structure": {"cell_A": [[7.691, 0.0, 0.0], [0.0, 7.691, 0.0], [0.0, 0.0, 7.803]], "fractional_positions": {"Sr": "0.0000 0.0000 0.0145; 0.0000 0.0000 0.5145; 0.5000 0.5000 0.9864; 0.5000 0.5000 0.4864", "Ca": "0.0000 0.5000 0.0498; 0.0000 0.5000 0.5032; 0.5000 0.0000 0.0032; 0.5000 0.0000 0.5498", "Ti": "0.2543 0.2448 0.2604; 0.2448 0.2543 0.7604; 0.2543 0.7552 0.2604; 0.2448 0.7457 0.7604; 0.7457 0.2448 0.2604; 0.7552 0.2543 0.7604; 0.7457 0.7552 0.2604; 0.7552 0.7457 0.7604", "O": "0.2157 0.2846 0.9924; 0.0000 0.2269 0.2707; 0.2719 0.0000 0.2039; 0.2846 0.2157 0.4924; 0.0000 0.2719 0.7039; 0.2269 0.0000 0.7707; 0.2157 0.7154 0.9924; 0.0000 0.7731 0.2707; 0.2231 0.5000 0.2800; 0.2846 0.7843 0.4924; 0.0000 0.7281 0.7039; 0.2745 0.5000 0.7130; 0.7843 0.2846 0.9924; 0.5000 0.2745 0.2130; 0.7281 0.0000 0.2039; 0.7154 0.2157 0.4924; 0.5000 0.2231 0.7800; 0.7731 0.0000 0.7707; 0.7843 0.7154 0.9924; 0.5000 0.7255 0.2130; 0.7769 0.5000 0.2800; 0.7154 0.7843 0.4924; 0.5000 0.7769 0.7800; 0.7255 0.5000 0.7130"}}, "notes_on_the_results": {"doubts": ["In r²SCAN+rVV10, PBEsol and the LDA the cell is polar, so its permittivity may be a frozen ferroelectric's, and far from that at room temperature."]}, "run_times": ["a search with the learned potential PET-MAD, 3 runs (20 to 40 atoms): 93 to 180 s each on 16 vCPUs (AMD EPYC).", "PBEsol relaxation in VASP, 2 runs (40 atoms): 182 to 200 s each on 32 vCPUs (Intel Xeon).", "PBEsol forces on displaced atoms in VASP, 3 runs (40 atoms): 828 to 1,343 s each on 32 vCPUs (AMD EPYC, Intel Xeon).", "r²SCAN+rVV10 relaxation in VASP (40 atoms): 834 s on 32 vCPUs (Intel Xeon).", "PBEsol permittivity and Born charges by perturbation theory in VASP, 2 runs (40 atoms): 1,451 to 1,533 s each on 32 vCPUs (AMD EPYC).", "r²SCAN+rVV10 forces on displaced atoms in VASP, 2 runs (40 atoms): 660 to 958 s each on 32 vCPUs (AMD EPYC, Intel Xeon).", "r²SCAN+rVV10 relaxation under constant forces in VASP (40 atoms): 1,119 s on 32 vCPUs (Intel Xeon).", "r²SCAN+rVV10 levels on a fine mesh in VASP (40 atoms): 787 s on 32 vCPUs (AMD EPYC).", "PBEsol relaxation under constant forces in VASP (40 atoms): 628 s on 32 vCPUs (AMD EPYC).", "PBEsol levels on a fine mesh in VASP, 2 runs (40 atoms): 301 to 546 s each on 32 vCPUs (Intel Xeon).", "LDA relaxation in VASP (40 atoms): 237 s on 32 vCPUs (Intel Xeon).", "LDA forces on displaced atoms in VASP (40 atoms): 712 s on 32 vCPUs (AMD EPYC).", "LDA permittivity and Born charges by perturbation theory in VASP (40 atoms): 1,317 s on 32 vCPUs (AMD EPYC).", "LDA relaxation under constant forces in VASP (40 atoms): 225 s on 32 vCPUs (AMD EPYC).", "LDA levels on a fine mesh in VASP (40 atoms): 711 s on 32 vCPUs (AMD EPYC).", "HSE06 single point in VASP, 3 runs (20 to 40 atoms): 371 to 884 s each on 32 vCPUs (AMD EPYC).", "dielectric-dependent hybrid single point in VASP (40 atoms): 856 s on 32 vCPUs (AMD EPYC).", "PBEsol relaxation in VASP, 4 runs (20 atoms): 103 to 316 s each on 16 vCPUs (AMD EPYC, Intel Xeon).", "PBEsol forces on displaced atoms in VASP, 4 runs (20 atoms): 582 to 1,289 s each on 16 vCPUs (AMD EPYC).", "r²SCAN+rVV10 relaxation in VASP, 3 runs (20 atoms): 293 to 1,237 s each on 16 vCPUs (AMD EPYC).", "PBEsol permittivity and Born charges by perturbation theory in VASP, 2 runs (20 atoms): 872 to 1,308 s each on 16 vCPUs (AMD EPYC).", "r²SCAN+rVV10 forces on displaced atoms in VASP, 6 runs (20 atoms): 498 to 1,066 s each on 16 vCPUs (AMD EPYC, Intel Xeon).", "LDA relaxation in VASP, 2 runs (20 atoms): 141 to 856 s each on 16 vCPUs (AMD EPYC).", "LDA forces on displaced atoms in VASP, 4 runs (20 atoms): 135 to 623 s each on 16 vCPUs (AMD EPYC).", "PBEsol levels on a fine mesh in VASP, 2 runs (20 atoms): 107 to 176 s each on 16 vCPUs (AMD EPYC, Intel Xeon)."]}